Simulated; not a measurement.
{"formula": "K3Li2CuF8", "space_group": "P-3m1", "property": "magnetic ground state among collinear orders", "method": {"name": "r²SCAN", "program": "dft", "known_error": "On insulators without a U in our tests, it told rightly whether a magnet has a net moment or is an antiferromagnet in 124 of 135, missed measured ordered moments by 0.4 μB on average, and gave an order to 9 of 22 that really have none. Its competing phases and elements may have used any of our builds. Put on one zero, their energies agreed within 0.13 meV per atom in nine of ten, but about one magnetic run in fifty ended in another state."}, "notes": ["The moments are spins alone, and a site's is that within a sphere whose radius is about 0.4 of its atom's shortest bond.", "A label such as F2 counts that element's sites, in the structure's order.", "The nearest spins form triangles, whose three spins can't all be opposed. So a non-collinear order, which this search leaves out, may be lower."], "caution": "Some of these results are doubtful; see the notes after them.", "values": {"magnetic_order": "antiferromagnetic", "kind_of_order_is_decided_in_this_method": true, "net_moment_μB_per_formula_unit": 0.0, "site_moments_μB": {"Cu": [1.22, -1.22], "F2": [0.12, -0.12]}, "list_of_orders": [{"order": "the ground state's order (spins opposed in 2/3 of the Cu–Cu pairs at 5.56 Å and all at 7.34 Å)", "energy_meV_per_magnetic_atom": -1.4}, {"order": "spins opposed in 2/3 of the Cu–Cu pairs at 5.56 Å and none at 7.34 Å", "energy_meV_per_magnetic_atom": -1.4}, {"order": "parallel spins", "energy_meV_per_magnetic_atom": 0}, {"order": "spins opposed in none of the Cu–Cu pairs at 5.56 Å and all at 7.34 Å", "energy_meV_per_magnetic_atom": 0.0}]}, "structure": {"cell": {"a": 5.556, "c": 7.335}, "sites": [["K", "1a", 0, 0, 0], ["K", "2d", "1/3", "2/3", 0.3373], ["Li", "2d", "1/3", "2/3", 0.7745], ["Cu", "1b", 0, 0, 0.5], ["F", "2d", "1/3", "2/3", 0.007], ["F", "6i", 0.1592, 0.8408, 0.6512]], "relaxed_in": "r²SCAN", "starting_structure": "a calculated one from the Alexandria database"}, "ground_state": {"method": "r²SCAN", "program": "dft", "energy_above_hull_meV_per_atom": 74}, "notes_on_the_results": {"notes": ["By their coarse meshes of k-points, the list's energies can be several meV off.", "Spins are opposed in 2/3 of the Cu–Cu pairs at 5.56 Å and in all at 7.34 Å. The spins form alternating (011) layers, 4.0 Å apart.", "This is the lowest state found from five collinear starts. The list's distances and energies, per Cu, are from rougher runs with fewer k-points, on the structure relaxed from parallel spins. With the full k-points, and relaxed only where that promised a gain, this state lies 1.4 meV per Cu below parallel spins. Relaxing this order promised next to no gain, so its structure is the one to which the parallel start relaxed. The list leaves out the state without moments, which lies at +1166.", "Without a U, the gap in r²SCAN of a compound with moments on an open d shell can be several times too narrow."]}}